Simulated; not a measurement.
{"material": "amorphous Zn₅₅In₁₆Sn₁₅Si₁₄ oxide", "family": "amorphous oxide semiconductors", "design": {"base": "Zn", "second": "Si", "second_percent": 14, "third": "In", "third_percent": 16, "fourth": "Sn", "fourth_percent": 15}, "nominal_atomic_percent": {"In": 6.75, "O": 57.81, "Si": 5.91, "Sn": 6.33, "Zn": 23.21}, "method": "One cell of this glass, which learned potentials quenched from the melt and DFT then relaxed. One cell's values scatter about the glass's. Springs kept the hot anions from pairing. So fast a quench leaves more disorder than a real glass has, and the composition may really crystallise or unmix. VASP then calculated the cells in r²SCAN+rVV10 at one k-point, without spin. A cell counts as relaxed if no force is over 0.15 eV/Å. A learned potential proposes how the ions follow a strain or a field, and directions in which it slides are pinned. That can leave one cell's modulus a fifth too high. The moduli are Voigt's averages, an upper bound. Neighbours are counted within 1.32 times the cation's usual distance to its three nearest anions, and their means are over the cations. The mean bond length averages each kind of bond's median. The formation energy is from the elements' crystals and molecules, whose runs had their own cutoff and k-meshes, with no correction. The electrons' responses are plain r²SCAN's. ε∞ is from our DFT code, by perturbation theory on a 3×3×3 mesh, with the cells as VASP had relaxed them. The ions' part of κ is VASP's, with Born charges from a finite field at one k-point. The spectrum is VASP's, of independent electrons on a 3×3×3 mesh, with the empty bands raised by HSE06's shift. Tauc's line is fitted where α is 30,000 to 200,000 per cm, and no gap is given where it ends well below the cells' lowest transitions. The index is at 633 nm, from our DFT code's ε∞, with that spectrum's dispersion.", "check_against_measurements": {"summary": "Against measurements on dense films and bulk glasses of oxides and oxynitrides, this method's mean error, and its root-mean-square error in a change, were: density 1% low and 5% (45 cases); Young's modulus 18% low and 21% (29 cases); index 1% high and 3% (34 cases); dielectric constant κ 3% low and 37% (76 cases); Tauc gap 13% low and 23% (31 cases, and 1 with no value). Over amorphous materials of all sorts, they were 1% high and 2% for 50 bond lengths, and 1% high and 13% for 53 coordination numbers. No formation energy or thermal conductivity was compared. Those cases had ε∞ from VASP's finite field at one k-point, so the index and κ with our DFT code's ε∞ haven't been compared with measurements.", "properties": {"density": {"bar": "met", "least_change_taken_as_resolved": "12%"}, "Young's modulus": {"bar": "missed, with an error in a change of 21% (23% among films), against a bar of 11% and 64% for predicting no change", "least_change_taken_as_resolved": "26%"}, "refractive index": {"bar": "missed, with an error in a change of 4.1% among films, against a bar of 3.5% and 19% for predicting no change", "least_change_taken_as_resolved": "7%"}, "dielectric constant κ": {"bar": "missed, with an error in a change of 37% (45% among films), against a bar of 15% and 90% for predicting no change", "least_change_taken_as_resolved": "57%"}, "mean bond length": {"bar": "missed, with an error in a change of 2.7% among films, against a bar of 2% and 22% for predicting no change", "least_change_taken_as_resolved": "4%"}, "mean coordination number": {"bar": "missed, with an error in a change of 13% (15% among films), against a bar of 10% and 69% for predicting no change", "least_change_taken_as_resolved": "17%"}}}, "atoms_in_the_cell": {"In": 6, "O": 58, "Si": 6, "Sn": 7, "Zn": 23}, "density_g_per_cm3": 5.464, "youngs_modulus_gpa": 100.194, "mean_coordination": 4.81, "mean_bond_length_angstrom": 2.007, "formation_energy_ev_per_atom": -1.878, "static_dielectric_constant": 11.988, "refractive_index": 1.987, "bulk_modulus_gpa": 91.767, "shear_modulus_gpa": 38.009, "electronic_dielectric_constant": 3.782, "hse06_gap_between_levels_at_gamma_ev": 2.34, "failures": [], "structure_from_the_learned_potential": {"cubic_cell_side_angstrom": 10.821, "positions_angstrom": {"In": [[8.204, 6.262, 0.056], [4.225, 8.924, 3.89], [10.632, 8.153, 8.783], [5.833, 3.286, 0.363], [6.672, 5.988, 4.242], [6.406, 0.976, 2.456]], "O": [[4.957, 1.644, 3.978], [10.162, 3.415, 9.164], [9.721, 2.403, 5.882], [10.447, 4.787, 6.44], [5.664, 2.948, 9.163], [7.052, 6.531, 6.163], [10.509, 7.408, 4.118], [9.861, 1.047, 0.308], [9.538, 9.589, 9.757], [6.194, 3.265, 2.467], [6.112, 10.516, 9.823], [2.953, 10.246, 5.058], [6.487, 6.456, 2.292], [7.685, 6.095, 8.687], [5.238, 1.698, 6.906], [0.442, 0.773, 8.141], [3.003, 0.077, 7.952], [10.175, 6.313, 9.825], [3.939, 8.843, 10.743], [7.57, 4.324, 10.54], [2.235, 5.313, 5.377], [4.768, 5.074, 7.55], [1.369, 8.935, 10.057], [8.526, 4.508, 4.506], [5.713, 9.749, 5.464], [2.484, 3.516, 8.301], [4.541, 1.506, 1.018], [5.193, 4.412, 4.612], [9.727, 1.826, 3.272], [4.709, 7.216, 4.934], [7.477, 0.327, 4.094], [8.56, 9.835, 5.89], [4.236, 7.884, 8.241], [8.189, 1.389, 8.954], [3.509, 3.467, 2.788], [1.651, 1.238, 2.772], [2.034, 4.026, 0.682], [2.643, 8.975, 2.536], [0.273, 0.107, 4.949], [3.11, 6.148, 1.976], [9.789, 4.208, 1.144], [8.97, 7.401, 1.821], [4.555, 4.906, 10.79], [6.908, 8.485, 7.829], [10.658, 9.446, 2.477], [0.747, 8.903, 6.98], [0.57, 4.096, 3.68], [8.087, 3.922, 7.171], [7.442, 8.417, 3.989], [1.991, 1.06, 10.66], [1.859, 2.093, 5.858], [2.47, 6.31, 10.34], [5.468, 9.729, 2.317], [6.991, 7.951, 0.017], [7.373, 1.726, 0.659], [9.37, 7.371, 7.22], [0.648, 7.036, 1.574], [7.961, 10.179, 1.534]], "Si": [[9.08, 3.94, 5.935], [10.373, 7.842, 2.51], [7.26, 9.743, 4.907], [3.15, 5.247, 0.619], [4.968, 3.209, 3.548], [7.761, 7.172, 7.453]], "Sn": [[0.665, 2.138, 4.286], [7.07, 8.364, 1.99], [8.067, 10.742, 10.387], [2.65, 2.154, 1.344], [8.974, 2.85, 10.665], [2.331, 7.991, 0.836], [1.544, 10.749, 6.583]], "Zn": [[4.27, 3.095, 7.737], [2.428, 4.989, 3.433], [9.46, 3.813, 2.945], [6.576, 4.459, 8.285], [4.463, 0.64, 5.616], [5.325, 8.091, 6.619], [4.681, 10.481, 0.475], [5.774, 8.518, 9.457], [1.468, 10.17, 3.466], [9.747, 1.919, 7.911], [4.091, 5.581, 5.83], [9.13, 0.749, 5.031], [3.898, 6.068, 8.91], [3.052, 9.279, 8.947], [0.371, 5.305, 0.351], [9.68, 0.262, 2.11], [0.373, 10.797, 10.086], [6.253, 1.22, 8.414], [0.345, 5.79, 4.899], [9.573, 5.085, 8.354], [10.056, 8.566, 5.737], [2.108, 1.754, 8.86], [1.62, 3.911, 6.677]]}}, "structure_relaxed_by_dft": {"cubic_cell_side_angstrom": 10.778, "positions_angstrom": {"In": [[8.178, 6.205, 0.083], [4.199, 8.876, 3.863], [10.598, 8.116, 8.753], [5.804, 3.254, 0.372], [6.632, 5.944, 4.221], [6.38, 0.95, 2.443]], "O": [[4.899, 1.607, 3.938], [10.158, 3.414, 9.137], [9.686, 2.405, 5.858], [10.393, 4.777, 6.422], [5.583, 2.881, 9.148], [7.029, 6.512, 6.132], [10.478, 7.409, 4.11], [9.855, 1.06, 0.306], [9.51, 9.559, 9.702], [6.187, 3.25, 2.476], [6.081, 10.466, 9.775], [2.922, 10.195, 5.031], [6.484, 6.4, 2.259], [7.657, 6.088, 8.669], [5.303, 1.719, 6.808], [0.472, 0.786, 8.114], [3.042, 0.101, 7.895], [10.142, 6.303, 9.797], [3.951, 8.773, 10.68], [7.512, 4.284, 10.43], [2.211, 5.316, 5.369], [4.789, 5.041, 7.519], [1.374, 8.909, 10.012], [8.461, 4.498, 4.496], [5.66, 9.686, 5.447], [2.506, 3.537, 8.274], [4.534, 1.481, 1.04], [5.173, 4.367, 4.625], [9.658, 1.848, 3.255], [4.699, 7.155, 4.868], [7.417, 0.329, 4.101], [8.509, 9.808, 5.904], [4.18, 7.803, 8.183], [8.166, 1.395, 8.922], [3.497, 3.466, 2.774], [1.616, 1.24, 2.765], [2.022, 3.999, 0.69], [2.638, 8.968, 2.499], [0.246, 0.115, 4.937], [3.117, 6.139, 1.974], [9.678, 4.253, 1.119], [8.94, 7.373, 1.816], [4.551, 4.891, 10.747], [6.865, 8.467, 7.801], [10.623, 9.422, 2.446], [0.772, 8.873, 6.962], [0.55, 4.107, 3.655], [8.047, 3.891, 7.175], [7.422, 8.382, 3.977], [2.027, 1.042, 10.617], [1.852, 2.099, 5.831], [2.436, 6.266, 10.298], [5.446, 9.673, 2.3], [6.989, 7.923, 0.006], [7.359, 1.716, 0.671], [9.341, 7.349, 7.189], [0.66, 7.004, 1.576], [7.936, 10.136, 1.533]], "Si": [[9.018, 3.932, 5.924], [10.342, 7.818, 2.498], [7.216, 9.694, 4.911], [3.143, 5.221, 0.625], [4.949, 3.182, 3.545], [7.728, 7.154, 7.428]], "Sn": [[0.637, 2.156, 4.27], [7.043, 8.322, 1.978], [8.032, 10.681, 10.338], [2.647, 2.135, 1.356], [8.938, 2.83, 10.604], [2.328, 7.958, 0.82], [1.545, 10.724, 6.553]], "Zn": [[4.279, 3.077, 7.653], [2.418, 4.994, 3.427], [9.382, 3.831, 2.92], [6.562, 4.414, 8.321], [4.438, 0.628, 5.599], [5.287, 8.026, 6.587], [4.649, 10.432, 0.453], [5.722, 8.443, 9.426], [1.454, 10.13, 3.465], [9.726, 1.918, 7.876], [4.074, 5.558, 5.823], [9.064, 0.763, 5.017], [3.836, 5.977, 8.857], [3.042, 9.235, 8.872], [0.384, 5.264, 0.332], [9.647, 0.282, 2.099], [0.393, 10.755, 10.051], [6.206, 1.183, 8.377], [0.333, 5.796, 4.895], [9.542, 5.085, 8.328], [10.021, 8.565, 5.72], [2.135, 1.768, 8.833], [1.588, 3.908, 6.67]]}}, "run_times": ["r²SCAN response to a field in our DFT code, 4 runs (97 to 102 atoms): 27 to 32 s each on one H100."]}